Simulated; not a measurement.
{"formula": "C9H13NO10", "space_group": "P-1", "property": "refractive index and optical absorption", "method": {"name": "r²SCAN+rVV10 by independent particles, moved to HSE06's gap, without excitons, local fields, phonons or spin–orbit coupling", "program": "dft", "known_error": "In our tests on three crystals of molecules or rare-gas atoms the refractive index was 6 to 9% too high, partly because their relaxed cells are denser than the measured ones."}, "notes": ["Local fields, which are strong in a molecule or a molecular ion, would lower the index most along its bonds, and can halve the birefringence, though they hardly changed a carbonate's.", "The onsets rest on HSE06's gap, which is too narrow in such crystals, and leave out excitons, which lower a real edge and so take back much of that error, or reverse it. In our two tests, that gap lay 0.3 and 0.4 eV above the measured edge of absorption.", "Coordinates of k are in the reciprocal axes of the conventional cell.", "The remaining notes are on the crystal's structure and ground state.", "In a crystal of molecules, the gap in r²SCAN+rVV10 was typically 35 to 45% narrower than by G₀W₀ in our tests."], "structure": {"cell": {"a": 6.627, "b": 9.437, "c": 9.724, "alpha": 84.3, "beta": 82.8, "gamma": 74.45}, "sites": [["C", "2i", 0.0449, 0.0434, 0.2003], ["C", "2i", 0.183, 0.9295, 0.1007], ["C", "2i", 0.2404, 0.4138, 0.9918], ["C", "2i", 0.2601, 0.2868, 0.7919], ["C", "2i", 0.2755, 0.2451, 0.3689], ["C", "2i", 0.2838, 0.5332, 0.9121], ["C", "2i", 0.3047, 0.4036, 0.7077], ["C", "2i", 0.3159, 0.5282, 0.7683], ["C", "2i", 0.4307, 0.1317, 0.2771], ["H", "2i", 0.0698, 0.2508, 0.5311], ["H", "2i", 0.1451, 0.9399, 0.6292], ["H", "2i", 0.1578, 0.7209, 0.2918], ["H", "2i", 0.1686, 0.5659, 0.3756], ["H", "2i", 0.1961, 0.2071, 0.9907], ["H", "2i", 0.2147, 0.4076, 0.104], ["H", "2i", 0.2497, 0.1853, 0.7543], ["H", "2i", 0.2584, 0.7731, 0.4825], ["H", "2i", 0.2895, 0.6291, 0.9624], ["H", "2i", 0.3295, 0.3962, 0.5962], ["H", "2i", 0.3492, 0.6219, 0.7052], ["H", "2i", 0.3541, 0.9082, 0.454], ["H", "2i", 0.3799, 0.8879, 0.8963], ["O", "2i", 0.033, 0.1748, 0.1781], ["O", "2i", 0.0508, 0.0165, 0.6936], ["O", "2i", 0.1373, 0.6715, 0.3861], ["O", "2i", 0.1896, 0.1802, 0.4756], ["O", "2i", 0.216, 0.7957, 0.1349], ["O", "2i", 0.241, 0.3776, 0.3401], ["O", "2i", 0.2518, 0.9883, 0.9879], ["O", "2i", 0.3116, 0.8409, 0.529], ["O", "2i", 0.4548, -0.0006, 0.3051], ["O", "2i", 0.4779, 0.8079, 0.8288], ["N", "2i", 0.2296, 0.2955, 0.9298]], "relaxed_in": "r²SCAN+rVV10", "starting_structure": "a measured one from the Crystallography Open Database"}, "values": {"refractive_index_at_long_wavelengths": 1.63, "electronic_permittivity": 2.66, "refractive_index_at_589_nm": 1.65, "refractive_index_at_589_nm_by_polarisation": {"at 20° from a": 1.47, "at 32° from c": 1.68, "at 32° from b": 1.79}, "birefringence_at_long_wavelengths": 0.299, "birefringence_at_589_nm": 0.319, "abbe_number": 39, "onset_of_direct_absorption_at_1_per_μm_eV": 4.94, "onset_above_band_gap_eV": 0.07, "onset_of_direct_absorption_at_10_per_μm_eV": 5.58, "direct_absorption_at_589_nm_per_μm": 0, "efficiency_of_an_ideal_solar_cell_0.5_μm_thick_by_direct_absorption_percent": 0.0}, "ground_state": {"method": "r²SCAN+rVV10", "program": "dft", "energy_above_hull_meV_per_atom": 132, "magnetic_order": "none"}, "notes_on_the_results": {"notes": ["Every transition is moved up by 1.28 eV, which makes the least direct gap 4.87 eV, as in HSE06. That is also its band gap.", "The transition across r²SCAN+rVV10's least direct gap, at the zone-boundary point k = (0, 0.5, 0), is forbidden or nearly so: its Kane energy 2|p|²/m is under 0.01 eV. The first transition at that point whose mean Kane energy is 1 eV or more lies 1.58 eV higher.", "Some polarisation reaches 1 per μm at 4.91 eV, and at 5.18 eV all of them do, a spread of 0.27 eV. The first polarisation lies at 35° from b and the last at 12° from a, 80° apart.", "Up to 12 eV, the mean ε₂, smoothed by 0.1 eV, has peaks of 1.2 at 5.8 eV, 3.7 at 7.0 eV, 0.96 at 9.1 eV and 2.2 at 10.3 eV.", "The remaining notes are on the crystal's structure and ground state.", "Its volume ends 9% smaller than in the measured structure from which it began. The calculation leaves out thermal and zero-point expansion."]}, "run_times": {"this_property": ["HSE06 single point with band energies (66 atoms, 12 k-points, bands at 7 k-points): 1.9 min on 16 vCPUs (Intel Xeon).", "r²SCAN+rVV10 single point with independent-particle optics (66 atoms, 40 k-points, 262 bands, k·p interpolation between the k-points): 58 s on 16 vCPUs (Intel Xeon).", "r²SCAN+rVV10 single point with independent-particle optics (66 atoms, 40 k-points, 1 k-point for the optics, 96 empty bands): 37 s on 16 vCPUs (AMD EPYC).", "Together these used 55 vCPU-minutes."]}}